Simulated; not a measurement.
{"formula": "CuGaOS", "space_group": "P2_1/c", "property": "point defect", "of": {"defect": "Fe on Cu's site"}, "method": {"name": "DD-RSH-CAM supercell at one k-point, with the atoms held where r²SCAN left them after a search in PBEsol, and corrected for its size", "program": "VASP 6.6.1, with our DFT code for the band gap and the permittivities, and pydefect 0.10.1 for the correction", "known_error": "Only four levels of V to Ni in semiconductors were checked, which were 0.5 eV from measured ones on average and up to 1.2."}, "notes": ["Those differ slightly, which adds to the error of any difference between the runs, and can by itself fail a check.", "Charges from +3 to −1 were calculated, in a supercell of 64 atoms whose images lie 10.5 Å apart. There, at one mean-value k-point, away from Γ, VASP relaxed 26 defect structures with PBEsol, and then, with r²SCAN, the best at each charge that the defect held. A relaxation stops, often at its first step in the second functional, once it is predicted to gain under 4 meV more in the first or 8 meV in the second, and that gain is counted. One that runs out of steps may have up to 50 meV left. The size correction (after Kumagai and Oba) uses a static permittivity of 8.4 to 11.0 by axis, from our DFT code's perturbation theory with r²SCAN. That functional gives this crystal a direct gap of only 0.44 eV, so the permittivity is a rough one, from a coarse k-mesh that avoids the points of high symmetry.", "Where Fe has a partly filled d or f shell, its levels are less sure, since its structures and spins come from semilocal functionals, and a hybrid too can misplace such a shell.", "Only the nearest neighbours are listed, so longer bonds may be left out.", "The remaining notes are on the crystal's structure and ground state.", "r²SCAN puts Cu's and Ag's filled d levels too high, so such a compound's gap is typically 0.6 to 1.1 eV too narrow, and can close."], "caution": "Some of these results are doubtful; see the notes after them.", "values": {"host_band_gap_eV": 2.11, "stable_charges": [1, 0], "further_charges_may_be_stable": true, "transition_levels": [{"charges": "+1/0", "above_valence_band_eV": null, "below_conduction_band_eV": null}]}, "structure": {"cell": {"a": 8.685, "b": 5.255, "c": 5.884, "beta": 86.36}, "sites": [["Cu", "4e", 0.0231, 0.2452, 0.4938], ["Ga", "4e", 0.3911, 0.0846, 0.6725], ["O", "4e", 0.468, 0.1907, 0.3785], ["S", "4e", 0.1461, 0.5139, 0.2384]], "relaxed_in": "r²SCAN", "starting_structure": "a calculated one from the Open Quantum Materials Database"}, "ground_state": {"method": "r²SCAN", "program": "our DFT code", "energy_above_hull_meV_per_atom": 90, "magnetic_order": "none"}, "notes_on_the_results": {"notes": ["VASP then ran DD-RSH-CAM on three of the defect's structures and on the perfect cell, with the atoms held. Those are the states that were stable in r²SCAN or might become so, with any other spin that lay lowest in PBEsol but that neither of the two could hold, and the hybrid hasn't tested any other charge. The valence-band top is the perfect cell's highest level, moved by r²SCAN's step from its k-point to the true top, and the gap of 2.1 eV is DD-RSH-CAM's by our DFT code. DD-RSH-CAM's share of exact exchange falls from 100% at short range to 16% at long range, which is the inverse of the crystal's electronic permittivity, and is half way between at 0.4 Å. In our tests DD-RSH-CAM gives Cu₂O its measured gap, but makes those of CuCl, CuBr and CuI 0.5 to 0.8 eV too wide.", "As the Fermi level rises through the gap, the defect's charge goes from +1 to 0. (+1/0) isn't settled: at a charge of 0, a further electron may well be held like the one before it, but this method can't show by how much. It isn't known whether the defect can turn negative.", "Counting from the valence-band top, the study from r²SCAN's energies, in HSE06's gap of 1.3 eV, has (+1/0) at 1.06 eV. That puts (+1/0) 0.28 eV below HSE06's conduction-band bottom.", "At a charge of +1, with four unpaired electrons and 96% of the atoms' spin on one Fe, it has 4 S at 2.36 Å and 3 Cu at 2.66 to 2.74 Å, where Cu had 4 S at 2.28 to 2.44 Å and 2 Cu at 2.61 to 2.71 Å.", "In DD-RSH-CAM some of the charge is in a band at a charge of +3 and 0, so those are left out.", "These further numbers aren't settled. A state at a charge of 0 isn't counted, since some of the charge is in a band. If it is counted, then by DD-RSH-CAM's own states, at +3, +1 and 0, (+1/0) lies 0.20 eV inside the conduction band. The energy of so spread an electron depends on the cell. At its one k-point, the perfect crystal's lowest empty level lies 0.73 eV above the conduction-band bottom, and the electron gains up to 0.29 eV by exchange with itself."]}, "run_times": {"this_property": ["Our DFT code, r²SCAN DFPT permittivity and Born charges with their ground state (16 atoms, 150 k-points, further k-points of its own for the field's response): 2.3 min on 16 vCPUs (AMD EPYC).", "Our DFT code, RPA@r²SCAN dielectric matrix at one q-point with its ground state (16 atoms, 2 k-points, 1,118 empty bands, 150 eV screening cutoff): 47 s on 16 vCPUs (Intel Xeon).", "Our DFT code, DD-RSH-CAM single point (16 atoms, 75 k-points): 3.2 min on 16 vCPUs (Intel Xeon).", "Our DFT code, r²SCAN single point (16 atoms, 36 k-points): 6 s on 4 vCPUs (AMD EPYC 9R45).", "Our DFT code, HSE06 single point (16 atoms, 75 k-points): 1.7 min on 16 vCPUs (Intel Xeon).", "Our DFT code, r²SCAN single point with band energies (16 atoms, 80 k-points, bands at 4 k-points): 20 s on 4 vCPUs (Intel Xeon).", "Our DFT code, r²SCAN DFPT permittivity and Born charges with their ground state (16 atoms, 32 k-points): 90 s on 16 vCPUs (AMD EPYC).", "Our DFT code, r²SCAN DFPT Γ-point phonons with their ground state (16 atoms, 32 k-points): 19 min on 16 vCPUs (Intel Xeon).", "pydefect, finite-size charge corrections, 30 runs: 2 to 4 s each on 4 vCPUs, summing to 83 s.", "Its runs, timed or not, include those on the perfect crystal, and the semilocal search for the defect's structures."]}}